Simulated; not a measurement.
{"formula": "Cs5NpO5", "space_group": "C2/m", "property": "altermagnetism and spin splitting", "method": {"name": "r²SCAN+U (U = 1 eV on Np)", "program": "dft", "known_error": "Its classing of a given order agreed with a second analysis for all 137 antiferromagnets in our tests, so it is as sure as the calculated order and structure."}, "notes": ["These values belong to the calculated collinear order, which may well not be the real one, and another order would have others.", "The values leave out spin–orbit coupling.", "The remaining notes are on the crystal's structure and ground state.", "The moments on neptunium are the spins alone, without the orbital moment, which opposes the spin and is usually as large or larger. The real moments on neptunium, and their order, may be quite different, or they may vanish.", "r²SCAN+U can choose the wrong magnetic order, or give one to a crystal that really has none."], "caution": "The crystal's structure or ground state is in some doubt; see the notes after the results.", "structure": {"cell": {"a": 15.311, "b": 4.508, "c": 10.156, "beta": 101.19}, "sites": [["Cs", "2a", 0, 0, 0], ["Cs", "4i", 0.3456, 0, 0.6437], ["Cs", "4i", 0.3649, 0, 0.2512], ["Np", "2c", 0, 0, 0.5], ["O", "2d", 0, 0.5, 0.5], ["O", "4i", -0.0061, 0, 0.6984], ["O", "4i", 0.1335, 0, 0.5487]], "relaxed_in": "r²SCAN+U (U = 1 eV on Np)", "starting_structure": "a guess, made by putting other elements into another crystal's structure, and relaxing or resizing it with learned potentials"}, "values": {"is_altermagnet": false, "largest_spin_moment_within_a_sphere_μB": 1.04}, "ground_state": {"method": "r²SCAN+U", "program": "dft", "energy_above_hull_meV_per_atom": 10, "magnetic_order": "antiferromagnetic"}, "notes_on_the_results": {"notes": ["In the calculated order, spins are opposed in all of the Np–Np pairs at 4.51 Å. The real crystal's pattern can be another.", "It isn't an altermagnet, since a translation takes one spin's atoms to the other's, which makes the two spins' bands the same at every k-point. None of the orders that were searched is one.", "The remaining notes are on the crystal's structure and ground state.", "The crystal comes out as a metal with its U, which suits insulators: a U favours moments, and an order of charges or orbitals that would open a gap can be missed."]}}